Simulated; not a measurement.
{"formula": "Cs3Rb2InBr6", "space_group": "C2/m", "property": "effective masses", "method": {"name": "r²SCAN+rVV10 without spin–orbit coupling or phonons, as the bare bands' conductivity masses, averaged over each edge's carriers at 300 K", "program": "The DFT code and BoltzTraP2 26.3.1", "known_error": "We have no test on bands as narrow as its holes', whose masses depend strongly on the functional, and whose real carriers often hop as small polarons, while in our tests the electrons' masses of 12 semiconductors were 8% off HSE06's."}, "notes": ["A carrier's mass is the harmonic mean over directions.", "The distance to the next band is the least at one k-point, among the states within 0.1 eV of the edge.", "Spin–orbit coupling on its heavy atoms can change the masses markedly.", "Values are capped at 50 mₑ. A heavier mass is only rough, and the interpolation's noise can make it far too light.", "Coordinates of k are in the reciprocal axes of the conventional cell.", "The remaining notes are on the crystal's structure and ground state.", "The gap of a halide in r²SCAN+rVV10 is typically 25 to 35% too narrow, by our tests."], "structure": {"cell": {"a": 21.533, "b": 4.932, "c": 9.887, "beta": 103.56}, "sites": [["Cs", "2a", 0, 0, 0], ["Cs", "4i", 0.3333, 0, 0.6638], ["Rb", "4i", 0.3344, 0, 0.1671], ["In", "2c", 0, 0, 0.5], ["Br", "4i", 0.1601, 0, 0.5921], ["Br", "4i", 0.1704, 0, 0.076], ["Br", "4i", 0.497, 0, 0.2658]], "relaxed_in": "r²SCAN+rVV10", "starting_structure": "a calculated one from the Alexandria database"}, "values": {"electron_mass_mₑ": 0.7, "electron_masses_by_direction_mₑ": {"along b": 0.39, "along c": 0.6, "normal to the bc plane": "over 50"}, "electron_density_of_states_mass_mₑ": 1.3, "effective_density_of_conduction_states_at_300_K_per_cm3": 3.9e+19, "conduction_bottom_at": "zone-boundary point k = (0, 0, 0.5)", "distance_to_the_next_conduction_band_eV": 0.57, "hole_mass_mₑ": 4.1, "hole_masses_by_direction_mₑ": {"along b": 2.5, "along c": 3.1, "normal to the bc plane": "over 50"}, "hole_density_of_states_mass_mₑ": 4.7, "effective_density_of_valence_states_at_300_K_per_cm3": 2.6e+20, "valence_top_at": "zone-boundary point k = (0.5, 0.5, −0.5)", "distance_to_the_next_valence_band_eV": 1.29}, "ground_state": {"method": "r²SCAN+rVV10", "program": "dft", "energy_above_hull_meV_per_atom": 48, "magnetic_order": "none"}, "notes_on_the_results": {"notes": ["Electrons, whose edge lies at the zone-boundary point k = (0, 0, 0.5): 0.39 mₑ along b, 0.60 along c and 110 normal to the bc plane, with a harmonic mean of 0.70. Their density-of-states mass, with all bands and valleys, is 1.35 mₑ. At the edge's own wavevector, the next band lies 0.90 eV higher. Among the states within 0.1 eV of the edge, that vertical distance falls to about 0.57 eV.", "Holes, whose edge lies at the zone-boundary point k = (0.5, 0.5, −0.5): 2.52 mₑ along b, 3.06 along c and 290 normal to the bc plane, with a harmonic mean of 4.13. Their density-of-states mass, with all bands and valleys, is 4.74 mₑ. At the edge's own wavevector, the next band lies 1.43 eV lower. Among the states within 0.1 eV of the edge, that vertical distance falls to about 1.29 eV."]}, "run_times": {"this_property": ["r²SCAN+rVV10 single point with band energies, 5 runs (12 atoms, 24 k-points): from 11 s (bands at 320 k-points) to 28 s (bands at 252 k-points) on 16 vCPUs, summing to 87 s.", "BoltzTraP2, band interpolation and Boltzmann transport (12 atoms, 2 bands, 494 irreducible k-points): 3 s on 4 vCPUs (Intel Xeon).", "Together these used 23 vCPU-minutes."]}}